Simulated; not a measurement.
{"step": "SiI2* → SiI* + I*", "face": "ZrSi₂(021)", "about": "Part of a network of reactions for the thermal atomic layer deposition of ZrSi2 on itself. The slab was cut from the crystal at rev-vdW-DF2's lattice (a = 3.698, b = 14.789, c = 3.674 Å), and is 8.9 Å thick, with its lowest 56% of atoms held and Si outermost. In rev-vdW-DF2 it had the lowest surface energy, by only 2.8%, of 36 endings of 9 low-index faces that aren't polar, each in its smallest cell, at chemical potentials midway between those of the film's equilibria with its two neighbouring solids. In rev-vdW-DF2's tests of this slab with Cl, CO and an adatom, a finer k-mesh than the energies' moved an energy of adsorption by up to 0.02 eV (1.3%), a wider cell (where the site was the same) by 0.03 eV (2.3%), and more held layers by 0.10 eV (7.1%), where the percentages are of those energies' mean size. By rev-vdW-DF2's static energies this ending would take up more Si even at the film's Si-poor limit, so a lone fragment here binds to a face that would probably be partly covered.", "method": "Plane-wave PAW DFT in our DFT code. rev-vdW-DF2 made the structures and vibrations, from starts that learned potentials proposed, and r²SCAN+rVV10, optB88-vdW and RPBE are single points on those structures. optB88-vdW is close kin to rev-vdW-DF2, so their agreement shows little, and RPBE has no dispersion, so it binds large fragments too weakly. A star marks what is adsorbed. Each fragment is alone in its cell on a clean face, where a film that grows is crowded and rough. Energies are electronic, with no zero-point energy unless they say so. The slab is Zr18Si36, with its lowest 30 atoms held, in a cell of 0.92 nm² by 25 Å, with a dipole correction. Its k-mesh is 2×2 shifted for structures and 3×3 for energies, which are extrapolated from a Gaussian smearing of 0.2 eV. Each energy had a search for lower electronic states. rev-vdW-DF2's also tested for a magnet, and the other methods have spin only where it found one. Wavenumbers are with the slab held still, so by the reduced mass the stretch of a bond to one of its atoms is too low, by up to about half where that atom is much the lighter. Reactants and products are each at their lowest found, and apart, from runs that aren't among those timed here. Free molecules and solids were relaxed in rev-vdW-DF2 too, in cells and meshes of their own, and each method has one cutoff for them and the slab. Atoms count as bonded within 1.22 times the sum of their covalent radii plus 0.1 Å, and hollows of different stacking aren't told apart.", "search": "The learned potential PET-MAD began 18 scans and 40 guesses with the bonds half made, and refined the lowest, which it also tried at 24 other places. Another learned potential climbed from 32 copies of the lowest tops. DFT tried 3 of the lowest paths, and a lower one may exist. Moves between sites and conformers are taken to be faster than the step. One calculator jumped between all these structures, which is the likely cause of any warning on its trajectory's energy.", "known_errors": ["Against 15 barriers of small molecules on Ru, Rh, Ir and NiAl, derived from measurements (three are those of functionals that match molecular beams, one of them RPBE), the mean absolute error was 0.41 eV (46% of the mean size) in rev-vdW-DF2, 0.50 (55%) in r²SCAN+rVV10, 0.35 (39%) in optB88-vdW and 0.16 (18%) in RPBE. On average rev-vdW-DF2 put the 7 from the gas 0.56 eV (77%) too low, the 5 splittings on the surface 0.29 eV (31%) too low and the 3 recombinations 0.28 eV (22%) too high. In rev-vdW-DF2, 29 differences between them of over 0.2 eV (0.87 on average) were 58% off, and 86% had the right sign. So rev-vdW-DF2 missed our pass mark (0.2 eV and 25%, with differences under 50% off and 85% right in sign). RPBE met it. Trends between faces are barely tested. No measured case had a halogen, a precursor or a large ligand, or was on Mo or a silicide.", "A random 162 steps were searched again on PET-MAD alone, about three times as hard and from another seed. In rev-vdW-DF2 its top was over 0.1 eV lower (about 14% of a typical barrier) in 24, and that much higher in 11. Only 10 of the lower ones were converged saddles that lead to the products, and those were at most 0.5 eV lower.", "As a test of the program alone, VASP made r²SCAN+rVV10 single points on the same structures for 1099 steps of smaller fragments without spin. Its barriers differed from our DFT code's by a mean 0.004 eV (0.6% of their mean size), and by at most 0.03."], "outcome": "The top is a saddle that was converged on DFT's forces, with a negative curvature along its mode. DFT relaxations from its two sides gave the structures before and after it. Those could stop at 0.05 eV/Å, so either may be a shelf and no true minimum.", "top_above_the_reactants_eV": {"rev-vdW-DF2": -0.05, "r²SCAN+rVV10": 0.09, "optB88-vdW": 0.01, "RPBE": 0.15, "range": "0.20 eV, of values near zero (0.14 eV without RPBE)"}, "top_above_the_free_molecule_eV": {"rev-vdW-DF2": -2.59, "r²SCAN+rVV10": -2.73, "optB88-vdW": -2.43, "RPBE": -1.45, "range": "1.28 eV, 56% of their mean size (0.30 eV without RPBE)", "signs": "agree"}, "reaction_energy_eV": {"rev-vdW-DF2": -1.06, "r²SCAN+rVV10": -1.22, "optB88-vdW": -1.0, "RPBE": -1.11, "range": "0.22 eV, 20% of their mean size (0.22 eV without RPBE)", "signs": "agree"}, "rates": {"about": "By transition-state theory, at kT/h over the highest in free energy of the top and the two sides, with no tunnelling, diffusion or count of equivalent paths. Where two fragments meet, a constant is per site, and is to be multiplied by both coverages. The adsorbate's atoms vibrate harmonically on a rigid slab, with imaginary modes and those under 50 cm⁻¹ raised to that, which understates the entropy of what is loosely bound.", "°C": [200, 300, 400], "forward": {"rev-vdW-DF2_zero_point_change_to_the_top_eV": -0.01, "rev-vdW-DF2_prefactor_over_the_top_at_300_°C_per_s": "1.8e+12", "log10_rate_constant_per_s": {"rev-vdW-DF2": [12.9, 12.8, 12.7], "r²SCAN+rVV10": [11.4, 11.6, 11.7], "optB88-vdW": [12.2, 12.2, 12.3], "RPBE": [10.8, 11.1, 11.3], "range": [2.1, 1.7, 1.4], "range_without_RPBE": [1.5, 1.2, 1.0]}}, "backward": {"rev-vdW-DF2_zero_point_change_to_the_top_eV": -0.01, "rev-vdW-DF2_prefactor_over_the_top_at_300_°C_per_s": "3.1e+12", "log10_rate_constant_per_s": {"rev-vdW-DF2": [1.9, 3.7, 5.1], "r²SCAN+rVV10": [-1.2, 1.2, 2.9], "optB88-vdW": [1.8, 3.7, 5.0], "RPBE": [-0.8, 1.5, 3.2], "range": [3.1, 2.5, 2.2], "range_without_RPBE": [3.1, 2.5, 2.2]}}, "from_the_gas": {"about": "Of an ideal gas that is trapped at every collision, and then either leaves or takes this step, on 15 sites a nm².", "collisions_per_site_and_s_at_10_Pa": [4800.0, 4400.0, 4000.0], "log10_chance_per_collision": {"rev-vdW-DF2": [0.0, 0.0, 0.0], "r²SCAN+rVV10": [0.0, 0.0, 0.0], "optB88-vdW": [0.0, 0.0, 0.0], "RPBE": [0.0, 0.0, 0.0], "range": [0.0, 0.0, 0.0], "range_without_RPBE": [0.0, 0.0, 0.0]}}}, "in_rev-vdW-DF2": {"apart": {"SiI2*": "Si to 2 Si and 1 Zr; I to 1 Zr", "I*": "I to 1 Si and 1 Zr", "SiI*": "Si to 3 Si and 2 Zr"}, "along_the_path": {"before": {"eV_against_the_top_on_the_structures_mesh": -0.05, "parting_Si2–I3_Å": 2.82, "bonded": "I to 1 Zr (×2); Si to 3 Si and 2 Zr"}, "top": {"eV_against_the_top_on_the_structures_mesh": 0.0, "parting_Si2–I3_Å": 3.36, "bonded": "I to 1 Zr; Si to 3 Si and 2 Zr; I to 1 Si and 1 Zr"}, "after": {"eV_against_the_top_on_the_structures_mesh": -0.65, "parting_Si2–I3_Å": 4.13, "bonded": "Si to 3 Si and 2 Zr; I to 1 Si and 2 Zr"}}, "at_the_top": {"bonds_to_the_slab_Å": {"I1–Zr(s)": [3.17], "Si2–Si(s)": [2.37, 2.47, 2.68], "Si2–Zr(s)": [2.86, 2.95], "I3–Zr(s)": [3.02], "I3–Si(s)": [3.11]}, "own_bonds_Å": {"I1–Si2": 2.74}, "bader_charge_e": -0.79, "bader_charges_e": {"I1": -0.4, "Si2": 0.03, "I3": -0.43}, "work_function_eV": {"clean": 4.95, "with_it": 5.13}, "d_band_centre_of_the_bonded_atoms_when_clean_eV": 1.31, "largest_move_of_a_slab_atom_Å": 0.22, "wavenumbers_cm-1": "27i 29 32 44 89 95 189 232 256", "structure_Å": "I1 0.00 0.00 2.21; Si2 0.19 -2.20 0.59; I3 -2.48 -3.77 1.89; Zr(s) -0.27 0.16 -0.95; Si(s) 0.35 -2.40 -2.08; Zr(s) -2.24 -2.82 -0.96; Si(s) 2.10 -1.36 -0.54; Si(s) 0.05 -4.41 -0.52; Si(s) -4.91 -3.30 0.00"}}, "notes": ["No barrier was sought between the gas and its adsorbed state.", "In rev-vdW-DF2 the top lies below the reactants or the products, so the barrier is only the rise to the higher of those."], "run_times": ["a search for a fragment's poses with the learned potential PET-MAD (57 atoms): 221 s on 16 vCPUs (Intel Xeon).", "a search for a step's saddles with the learned potential PET-MAD (57 atoms): 331 s on 16 vCPUs (AMD EPYC).", "rev-vdW-DF2 search for a saddle and its ends in our DFT code, with the learned potential PET-MAD choosing the steps, 2 runs (57 atoms): 188 to 371 s each on 16 vCPUs (AMD EPYC).", "rev-vdW-DF2 relaxation of a slab in our DFT code (54 atoms): 18 s on 16 vCPUs (AMD EPYC).", "rev-vdW-DF2 single point on a slab in our DFT code, with a search for lower electronic states, 3 runs (54 to 57 atoms): 11 to 202 s each on 16 vCPUs (AMD EPYC, Intel Xeon).", "r²SCAN+rVV10 single point on a slab in our DFT code, with a search for lower electronic states, 2 runs (54 to 57 atoms): 105 to 118 s each on 16 vCPUs (Intel Xeon).", "optB88-vdW single point on a slab in our DFT code, with a search for lower electronic states, 2 runs (54 to 57 atoms): 24 to 50 s each on 16 vCPUs (AMD EPYC, Intel Xeon).", "RPBE single point on a slab in our DFT code, with a search for lower electronic states, 2 runs (54 to 57 atoms): 12 to 16 s each on 16 vCPUs (AMD EPYC).", "searches for saddles and their ends with a learned potential, and not DFT (57 atoms): 20 s on one shared H100.", "rev-vdW-DF2 force constants of an adsorbate by finite differences in our DFT code (57 atoms): 116 s on 16 vCPUs (AMD EPYC)."]}